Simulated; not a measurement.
{"formula": "Ra6NpO8", "space_group": "Fm-3m", "property": "relaxed structure and formation energy", "method": {"name": "r²SCAN+U (U = 1 eV on Np)", "program": "dft", "known_error": "On 18 oxides and halides of Np and Pu in our tests, each left out of the fit of its elements' energies, it missed measured formation enthalpies by 0.04 eV per atom on average, but, partly against estimated enthalpies, it put some halides 0.05 to 0.27 too low."}, "notes": ["DFT took every step of the relaxation. No distortion of lower symmetry was looked for, except any that an order of spins or orbitals brings, so the crystal may be unstable against one.", "The values with spin–orbit coupling rest on a further run, with no atom moved and the spins started along c. All the others leave it out.", "The hull is built from a list of measured and predicted phases of these elements, in the same method. Most of those were relaxed by a learned potential and then loosely by DFT, which in a few left the potential's cell as it was.", "The energies of the metals with a U, and of O₂, F₂ and Cl₂, each have a shift that is fitted to measured formation enthalpies.", "A label such as O1 counts that element's sites, in the structure's order.", "The formation energy is relative to bcc Ra, Np's fitted energy and O₂'s fitted energy.", "Our list of phases has no other structure of this formula, so none was compared.", "Nearly all the compounds of Ra from which the hull is built are copies of like elements' compounds, so a missing competing phase is likelier than usual.", "The moments on neptunium are the spins alone, without the orbital moment, which opposes the spin and is usually as large or larger. The real moments on neptunium, and their order, may be quite different, or they may vanish.", "Radium and neptunium have no stable isotopes, so this crystal is radioactive.", "The formation energy isn't corrected for spin–orbit coupling.", "In our tests on NpO₂ and PuO₂, the gap in r²SCAN+U was 0.9 to 1.4 eV too narrow (against the measured gaps in McCleskey et al., J. Appl. Phys. 113, 013515, 2013).", "With spin–orbit coupling a gap in r²SCAN+U is usually too narrow, so it needn't be nearer the real one than the gap without.", "r²SCAN+U can choose the wrong magnetic order, or give one to a crystal that really has none."], "caution": "Some of these results are doubtful; see the notes after them.", "structure": {"cell": {"a": 11.227}, "sites": [["Ra", "24d", 0, 0.25, 0.25], ["Np", "4a", 0, 0, 0], ["O", "8c", 0.25, 0.25, 0.25], ["O", "24e", 0.2042, 0, 0]], "relaxed_in": "r²SCAN+U (U = 1 eV on Np)", "before_relaxation": {"source": "a guess, made by putting other elements into another crystal's structure, with its cell estimated from like compounds, by learned potentials and a fit to DFT's volumes", "space_group": "Fm-3m", "cell": {"a": 11.195}, "sites": [["Ra", "24d", 0, 0.25, 0.25], ["Np", "4a", 0, 0, 0], ["O", "8c", 0.25, 0.25, 0.25], ["O", "24e", 0.2079, 0, 0]]}}, "values": {"formation_energy_eV_per_atom": -2.832, "energy_above_hull_meV_per_atom": 32, "band_gap_eV": 1.24, "gap_is_direct": true, "least_direct_gap_eV": 1.24, "density_g_per_cm3": 8.08, "volume_Å3_per_atom": 23.58, "magnetic_order": "ferromagnetic", "kind_of_order_is_decided_in_this_method": false, "net_moment_μB_per_formula_unit": 3.0, "band_gap_with_spin_orbit_eV": 1.03, "dimensions_of_bonding": 3, "is_polar": false, "nearest_neighbours_Å": {"Np–O": 2.29, "Ra–O": 2.81}, "neighbours": {"Ra": "6 O (2 at 2.81 and 4 at 2.85 Å) [RaO₆ octahedron, angles 69 to 111°]", "Np": "6 O at 2.29 Å [NpO₆ octahedron]", "O1": "6 Ra at 2.81 Å", "O2": "1 Np at 2.29 Å and 4 Ra at 2.85 Å"}, "shortest_distances_of_other_pairs_Å": {"Ra–Ra": 3.97, "Ra–Np": 3.97}, "lowest_mixture_of_other_formulas": [{"formula": "RaO", "space_group": "Fm-3m", "share_of_atoms": 0.533, "formation_energy_eV_per_atom": -2.601, "structure_is_by_analogy": true}, {"formula": "Ra2NpO4", "space_group": "I4/mmm", "share_of_atoms": 0.467, "formation_energy_eV_per_atom": -3.167, "structure_is_by_analogy": true}], "energy_above_that_mixture_meV_per_atom": 32}, "notes_on_the_results": {"notes": ["Another state ties with parallel spins, which are shown by convention.", "Through its 6 O, Ra shares edges with 8 Ra and 2 Np, and corners with 6 Ra (Ra–O–Ra 159 to 180°). Through its 6 O, Np shares edges with 12 Ra.", "The relaxed crystal is itself among the listed phases, one built by analogy with a form of Ba₆NpO₈.", "The magnetic order is undecided, since the lowest states are too close to rank with confidence. The spins lie 7.9 Å or more apart and hardly couple, so they would be paramagnetic at all but the lowest temperatures.", "The gap depends on the order: in r²SCAN+U and on the same k-points, another state, with opposed spins and no net moment, has a gap that is 0.07 eV wider.", "Occupations of the f shells' natural orbitals, out of 1 for each spin, with U = 1 eV on Np: Np, majority 1.00 × 3, 0.13 × 3, 0.00 and minority 0.10 × 3, 0.03 × 3, 0.00. These 5f orbitals are found without spin–orbit coupling, which would mix them, so the real states are combinations of them.", "The electrons with a U may settle in several states, and this is the lowest that a search found in this cell.", "The band gap is direct, at Γ. Both edges of the gap belong to the majority spin."]}, "run_times": {"relaxation_and_ground_state": ["r²SCAN+U single point, 13 runs: from 20 s (15 atoms, 3×3×3 k-mesh, light settings) to 1.9 min (30 atoms, 16 k-points, spin-polarised, light settings) on 4 vCPUs (Intel Xeon), summing to 13 min.", "r²SCAN+U single point (30 atoms, 64 k-points, spin-polarised): 70 s on 16 vCPUs (Intel Xeon).", "r²SCAN+U search for the lowest filling of the orbitals, 2 runs (15 atoms, 2×2×2 k-mesh, spin-polarised, light settings): 22 s to 4.3 min each on 4 vCPUs (Intel Xeon).", "r²SCAN+U relaxation, 2 runs (15 atoms, 3×3×3 k-mesh, 6 steps): 2.1 min and 3.1 min (spin-polarised) on 4 vCPUs (Intel Xeon).", "r²SCAN+U relaxation (15 atoms, 5×5×5 k-mesh, 2 steps): 36 s on 16 vCPUs (Intel Xeon).", "r²SCAN+U single point with band energies (15 atoms, 128 k-points, bands at 20 k-points, spin-polarised): 24 s on 16 vCPUs (Intel Xeon).", "r²SCAN+U single point with band energies, 2 runs (15 atoms, spin-polarised): 34 s (16 k-points, bands at 6 k-points) and 1.7 min (128 k-points, bands at 2 k-points) on 4 vCPUs (Intel Xeon).", "r²SCAN+U+SOC single point with band energies, 2 runs (15 atoms, 16 k-points): 78 s (bands at 6 k-points) and 3.7 min (with a search for the band edges over many further k-points) on 16 vCPUs (Intel Xeon).", "Together these used 3.6 vCPU-hours."]}}